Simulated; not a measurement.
{"formula": "Cs2SeI6", "space_group": "Fm-3m", "property": "effective masses", "method": {"name": "r²SCAN+rVV10 without spin–orbit coupling or phonons, as the bare bands' conductivity masses, averaged over each edge's carriers at 300 K", "program": "The DFT code and BoltzTraP2 26.3.1", "known_error": "In our tests against HSE06 with spin–orbit coupling, r²SCAN's mean masses were 8% off for the electrons of 12 semiconductors and 13% off for the holes of nine, which were mostly too light."}, "notes": ["The distance to the next band is the least at one k-point, among the states within 0.1 eV of the edge.", "Spin–orbit coupling on its heavy atoms can change the masses markedly.", "Spin–orbit coupling splits a degenerate valence top, and in our tests on nine cubic crystals made the holes' density-of-states mass 1.8 times lighter.", "The remaining notes are on the crystal's structure and ground state.", "With spin–orbit coupling a gap in r²SCAN+rVV10 is usually too narrow, so it needn't be nearer the real one than the gap without."], "caution": "The crystal's structure or ground state is in some doubt; see the notes after the results.", "structure": {"cell": {"a": 11.453}, "sites": [["Cs", "8c", 0.25, 0.25, 0.25], ["Se", "4a", 0, 0, 0], ["I", "24e", 0.2464, 0, 0]], "relaxed_in": "r²SCAN+rVV10", "starting_structure": "a calculated one, made by putting other elements into a structure from the Materials Project or the Crystallography Open Database and relaxing it with the learned potential PET-OMat"}, "values": {"electron_mass_mₑ": 0.25, "electron_density_of_states_mass_mₑ": 0.61, "effective_density_of_conduction_states_at_300_K_per_cm3": 1.2e+19, "conduction_bottom_at": "L", "distance_to_the_next_conduction_band_eV": 1.33, "hole_mass_mₑ": 1.1, "hole_density_of_states_mass_mₑ": 4.2, "effective_density_of_valence_states_at_300_K_per_cm3": 2.2e+20, "valence_top_at": "Γ", "distance_to_the_next_valence_band_eV": 0.0}, "ground_state": {"method": "r²SCAN+rVV10", "program": "dft", "energy_above_hull_meV_per_atom": 0, "magnetic_order": "none"}, "notes_on_the_results": {"notes": ["Three bands meet at the valence top, to within 5 meV.", "The remaining notes are on the crystal's structure and ground state.", "At its size, the gap in r²SCAN+rVV10 is typically 20 to 40% too narrow, by our tests, and can be under half the real one."]}, "run_times": {"this_property": ["r²SCAN+rVV10 single point with band energies (9 atoms, 4×4×4 k-mesh, bands at 10 k-points): 11 s on 4 vCPUs (Intel Xeon).", "r²SCAN+rVV10 single point with band energies, 5 runs (9 atoms, 4×4×4 k-mesh): from 8 s (bands at 76 k-points) to 32 s (bands at 320 k-points) on 16 vCPUs, summing to 97 s.", "BoltzTraP2, band interpolation and Boltzmann transport (9 atoms, 4 bands, 303 irreducible k-points): 6 s on 4 vCPUs (AMD EPYC).", "Together these used 27 vCPU-minutes."]}}